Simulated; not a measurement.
{"formula": "Cu2SnTe2", "space_group": "C2/c", "property": "refractive index and optical absorption", "method": {"name": "r²SCAN with spin–orbit coupling, by independent particles, with the shift that would give HSE06's gap without the coupling, and without excitons, local fields or phonons", "program": "dft", "known_error": "In our tests it missed 15 measured gaps of compounds of Tl, Pb or Bi by 0.4 eV on average, mostly too low, and eight refractive indices were 4% too high."}, "notes": ["Each transition is smeared by 0.1 eV, which limits how well an onset is placed.", "Local fields would lower the index and the absorption most for light polarised perpendicular to its layers. In our tests on four layered semiconductors, that index less the one within the layers was 0.2 to 0.6 too high, so a large birefringence may be half the real one, and a small one many times too small or of the wrong sign.", "The onsets share the error of HSE06's gap. In our tests on 80 compounds of Cu or Ag, HSE06 missed the measured gap by 0.35 eV on average, and was usually too narrow.", "The remaining notes are on the crystal's structure and ground state.", "r²SCAN+rVV10 puts Cu's and Ag's filled d levels too high, so such a compound's gap is typically 0.6 to 1.1 eV too narrow, and can close."], "caution": "Some of these results are doubtful; see the notes after them.", "values": {"refractive_index_at_long_wavelengths": 4.82, "electronic_permittivity": 23.2, "refractive_index_at_589_nm": 3.84, "refractive_index_at_589_nm_by_polarisation": {"at 20° from c": 3.09, "at 19° from a": 3.49, "along b": 4.99}, "birefringence_at_long_wavelengths": 2.024, "birefringence_at_589_nm": 1.904, "abbe_number": null, "onset_of_direct_absorption_at_1_per_μm_eV": 0.53, "onset_above_band_gap_eV": 0.16, "onset_of_direct_absorption_at_10_per_μm_eV": 0.96, "direct_absorption_at_589_nm_per_μm": 44, "efficiency_of_an_ideal_solar_cell_0.5_μm_thick_by_direct_absorption_percent": 8.1}, "structure": {"cell": {"a": 8.28, "b": 13.012, "c": 6.256, "beta": 129.57}, "sites": [["Cu", "8f", 0.1658, 0.0321, 0.0598], ["Sn", "4e", 0, 0.393, 0.25], ["Te", "4e", 0, 0.13, 0.25], ["Te", "4e", 0, 0.6313, 0.25]], "relaxed_in": "r²SCAN+rVV10", "starting_structure": "a calculated one from the Alexandria database"}, "ground_state": {"method": "r²SCAN+rVV10", "program": "dft", "energy_above_hull_meV_per_atom": 116, "magnetic_order": "none"}, "notes_on_the_results": {"notes": ["Every transition is moved up by 0.11 eV, which without the coupling would make the least direct gap 0.49 eV, as in HSE06. The coupling narrows r²SCAN's least direct gap by 0.01 eV, to 0.37 eV, which the shift makes 0.48 eV. It narrows r²SCAN's band gap by 0.01 eV, and the same change turns the 0.38 eV in HSE06 into 0.37 eV.", "Some polarisation reaches 1 per μm at 0.48 eV, and at 1.12 eV all of them do, a spread of 0.64 eV. The first polarisation lies at 21° from c and the last along b, 90° apart.", "Up to 7 eV, the mean ε₂, smoothed by 0.1 eV, has peaks of 30 at 1.5 eV and 17 at 2.4 eV.", "Light of 589 nm lies above the direct gap, so the index there is the real part of a complex one, which we haven't tested and which can change fast with the wavelength. The mean index rises by 0.0687 from 656 to 486 nm, for an Abbe number of 41.3, which doesn't count, since the crystal absorbs at or near those wavelengths.", "Sunlight (AM1.5G) offers 67.3 mA/cm² above the band gap of 0.37 eV, of which a film 500 nm thick on a mirror, with no reflection at its front, absorbs 65.3 by direct transitions. With only the radiative loss of a perfect absorber with that gap, a film's efficiency would be 8.1%.", "Without the coupling, by the same functional and shift, absorption would reach 1 per μm at 0.56 eV, which is 0.18 eV above its band gap of 0.38 eV; the spread between polarisations would be 0.68 eV; at 589 nm the absorption would be 42 per μm and the index 3.85; a film's efficiency would be 8.3%."]}, "run_times": {"this_property": ["r²SCAN single point, 2 runs (10 atoms): 9 s (36 k-points) and 27 s (175 k-points) on 4 vCPUs (AMD EPYC).", "r²SCAN single point with band energies (10 atoms, 90 k-points, bands at 159 k-points): 21 s on 16 vCPUs (AMD EPYC).", "r²SCAN single point with band energies, 3 runs (10 atoms, 90 k-points): from 20 s (bands at 15 k-points) to 30 s (bands at 54 k-points) on 4 vCPUs (AMD EPYC), summing to 72 s.", "HSE06 single point with band energies, 3 runs (10 atoms, 60 k-points): from 29 s (bands at 8 k-points) to 40 s (bands at 15 k-points) on 16 vCPUs (AMD EPYC), summing to 1.7 min.", "HSE06 single point (10 atoms, 60 k-points): 23 s on 16 vCPUs (AMD EPYC).", "r²SCAN+SOC single point with band energies (10 atoms, 60 k-points, with a search for the band edges over many further k-points): 20 s on 16 vCPUs (AMD EPYC).", "r²SCAN+SOC ground state and band symmetries (10 atoms, 4×4×4 k-mesh): 66 s on 16 vCPUs (AMD EPYC).", "r²SCAN+SOC single point with independent-particle optics (10 atoms, 147 k-points, 1,176-point k-mesh for the optics, 264 bands): 9.3 min on 16 vCPUs (AMD EPYC).", "r²SCAN single point with independent-particle optics (10 atoms, 147 k-points, 1,176-point k-mesh for the optics, 132 bands): 67 s on 16 vCPUs (AMD EPYC).", "r²SCAN single point with independent-particle optics (10 atoms, 144 k-points, 36-point k-mesh for the optics, 132 bands, k·p interpolation between the k-points): 84 s on 4 vCPUs (AMD EPYC).", "Together these used 4.0 vCPU-hours."]}}